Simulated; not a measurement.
{"material": "amorphous SiO₂/largely crystalline HfO₂ with an oxide layer of W, at 10.9×10¹⁴ cations/cm²", "family": "thinner and thicker dipole layers between amorphous silica and largely crystalline hafnia", "design": {"dopant": "W", "codopant": null, "share": 50, "cations": 12}, "added_cations_1e14_per_cm2": {"W": 10.88}, "method": "Learned potentials made this structure. NEP89 quenched the two films, and PET-MAD relaxed them, and then, with every mass set to 25 u, melted the middle of the stack at 5000 K, held it at 3200 K for 4.5 ps, cooled it to 1400 K in 9 ps and then to 100 K, and relaxed it. r²SCAN at 500 eV (PAW, Γ point, dipole correction) then relaxed it for up to 12 steps, towards 0.12 eV/Å. Atoms tagged 0 stayed where the potentials put them, and those tagged 2 moved as one body. The undoped stacks' and crystalline oxides' values were calculated beforehand in the DFT code, with the same PAW files. A threshold shift is the vacuum step of a blank, which is the same stack with a layer of HfO₂, less this stack's. Each film's order is measured by the strongest Bragg peak of its outermost 12 cations, which is 1 in a perfect crystal. With only that many atoms, even a glass has a sizeable peak by chance. They are mostly atoms that are held during the melt, so either film can be less ordered nearer the layer. A cell counts only if a chain of bonds to oxygen joins the silica to the hafnia. By our own rule, a bond is within 1.25 times the sum of two covalent radii, or 3.1 Å for Ag, Cd, Hg, Tl, Pb, Bi and Po. This test wasn't applied to the blank's cells, or to those of the check against measurements. The blank's layer has as many cations as this one. What HSE06 adds to the blank is taken from a blank with eight.", "check_against_measurements": "At this dose the method failed its check. With La, Al and Y, mean shifts from the blank were 0.37 V off, where predicting no shift gives 0.29, though the three came out in the measured order. From the stack with no layer, which wasn't the check's zero, they were 0.20 V off. The measured values were interpolated or scaled from other doses, and the other elements and quantities are unchecked at this one. No measured shift was compared for W.", "limits": "There is no silicon channel, gate metal or fixed charge, and the layer was put at the interface by hand. The potentials have no explicit long-range electrostatics. PET-MAD's energies favour large dipoles more than r²SCAN's do, so it probably exaggerates differences between layers. The slab's free faces can set its gap. The melt's height is fixed by an assumed volume for each oxide, which the added thickness mostly repeats.", "zero_of_the_shifts": "The blank only adds HfO₂ to HfO₂, which should shift nothing, yet its vacuum step lies 0.41 ± 0.05 V from that of the stack with no layer, for an unknown cause. So the zero of these shifts is unsure by about that much, and those from the blank were mostly more negative than the measured ones. This layer's mean shift is negative from the blank and positive from the stack with no layer, so the calculation doesn't show which way it moves a threshold.", "threshold_shift_of_all_cells_V": {"mean": -0.392, "standard_error": 0.086, "cells": 108, "mean_from_the_stack_with_no_layer": 0.01}, "r2SCAN": {"vacuum_step_hafnia_less_silica_eV": -0.462, "slab_gap_eV": 2.016, "highest_filled_state_shares": {"Si": 0.0, "O": 0.94, "Hf": 0.06, "W": 0.0}, "lowest_empty_state_shares": {"Si": 0.01, "O": 0.39, "Hf": 0.01, "W": 0.59}, "threshold_shift_V": -0.992, "largest_force_left_eV_per_angstrom": 0.172, "dopants": {"W": {"effective_coordination_number": 4.39, "oxygen_bond_angstrom": 1.831, "share_of_its_oxygens_on_Si": 0.13, "share_of_its_oxygens_on_Hf": 0.45}}, "strongest_Bragg_peak_of_the_outermost": {"Hf": 1.0, "Si": 0.63}, "fewest_bonds_to_cut_to_part_the_films": 5, "Si_O_Si_bridges": 45, "oxygens_on_one_Si": 6, "O_O_bonds": 0}, "structure_from_the_learned_potentials": {"cell_angstrom": [10.5, 10.5, 33.0], "elements": "Si O O O O Si O Si O O O O O O O O Si O O O O Si Si O Si Si Si Si O O O O O O O O O Si O O O Si Si O O O Si O Si Si Si Si O O Si O O O O O O O Si Si O O Si Si O Si O O O O O O O Hf O O O O O O Hf Hf Hf Hf Hf Hf Hf O O Hf Hf Hf Hf Hf Hf Hf Hf Hf Hf O O O O O Hf O O O Hf O O Hf O O O O O O O O O O O O O Hf O O Hf O O O O O Hf O O O O O O O W O O O W O O O O O O O O W O O O O O O O O O O O W O O W O O W O W W W O W W W O O O O O O", "tags": "000001100110010111111111100010001000000110111110011101001001010011111110221112121112121112222121111112212212211121221112221222122211222211122112111111111111111111111111111111111111111111111111", "positions_angstrom": [[9.438, 1.567, 7.422], [3.667, 6.087, 7.581], [10.252, 8.343, 5.801], [7.912, 2.169, 7.575], [0.241, 3.894, 8.703], [0.068, 7.844, 12.485], [4.732, 3.289, 10.867], [0.986, 3.529, 7.33], [6.335, 0.138, 7.336], [6.555, 6.251, 11.851], [5.682, 0.822, 11.601], [3.45, 8.221, 9.104], [4.907, 9.695, 5.444], [1.534, 2.071, 10.784], [9.073, 8.654, 8.301], [8.391, 4.275, 21.813], [1.58, 5.318, 11.918], [5.494, 8.642, 11.478], [1.106, 5.553, 10.4], [3.524, 10.067, 12.39], [1.122, 9.065, 12.71], [6.201, 7.372, 10.779], [8.467, 3.536, 12.019], [0.947, 6.519, 12.761], [10.235, 4.998, 9.742], [6.342, 1.71, 7.691], [2.511, 9.424, 8.514], [1.383, 8.343, 6.005], [9.57, 7.844, 13.818], [2.467, 2.821, 7.452], [5.47, 8.047, 7.385], [5.261, 2.635, 6.875], [7.26, 2.878, 11.195], [9.355, 0.16, 6.641], [1.267, 4.969, 6.655], [10.402, 2.577, 6.566], [9.43, 6.233, 9.041], [3.481, 10.419, 5.856], [10.253, 1.352, 8.816], [1.715, 10.246, 9.637], [5.345, 6.614, 9.631], [2.72, 5.62, 6.335], [4.127, 3.919, 12.216], [9.32, 4.352, 10.91], [5.917, 1.763, 9.221], [5.674, 9.924, 13.852], [1.725, 2.478, 12.358], [7.583, 8.795, 6.056], [6.082, 9.27, 6.521], [5.9, 2.176, 10.746], [5.162, 9.98, 12.296], [9.045, 7.704, 9.613], [2.229, 6.995, 5.571], [10.096, 0.387, 11.201], [9.071, 9.065, 6.712], [2.196, 9.582, 5.286], [1.04, 1.29, 13.24], [1.453, 8.596, 7.611], [3.56, 4.339, 5.668], [7.539, 7.91, 10.104], [3.37, 10.364, 7.496], [9.937, 7.937, 10.989], [4.518, 7.212, 8.394], [3.714, 2.834, 6.355], [9.245, 2.34, 12.754], [7.926, 4.54, 13.192], [9.984, 0.908, 12.743], [6.539, 5.375, 13.183], [5.289, 4.37, 13.205], [0.649, 0.888, 10.071], [8.086, 4.301, 19.299], [3.457, 1.497, 5.425], [0.211, 9.756, 25.688], [3.715, 1.982, 25.896], [7.131, 8.962, 22.068], [8.574, 1.937, 20.263], [0.598, 8.443, 19.252], [7.214, 0.51, 27.276], [8.11, 0.8, 23.336], [7.21, 9.756, 25.689], [5.54, 0.443, 23.473], [2.316, 6.113, 20.49], [1.799, 3.22, 24.022], [5.462, 6.917, 27.707], [7.361, 4.717, 23.578], [3.713, 0.508, 27.275], [9.008, 4.257, 17.444], [8.921, 7.463, 22.533], [9.746, 4.956, 20.423], [1.962, 8.347, 26.172], [8.963, 3.1, 26.192], [8.961, 4.474, 27.661], [1.964, 1.66, 27.712], [9.009, 2.206, 22.206], [5.463, 8.347, 26.172], [1.901, 7.214, 22.429], [8.143, 0.548, 17.849], [5.37, 7.561, 22.209], [3.62, 4.429, 23.547], [0.594, 9.922, 23.597], [1.902, 2.025, 22.198], [7.212, 5.766, 27.286], [3.712, 5.767, 27.286], [8.905, 8.78, 24.047], [8.962, 6.916, 27.707], [5.461, 9.721, 27.639], [0.073, 6.06, 21.971], [1.96, 4.474, 27.661], [5.464, 3.098, 26.193], [0.242, 3.492, 21.85], [5.643, 8.382, 24.027], [6.547, 1.159, 18.967], [0.212, 5.766, 27.285], [8.329, 9.161, 18.679], [3.71, 4.506, 25.707], [0.213, 0.51, 27.275], [2.206, 0.5, 23.394], [4.056, 6.264, 22.819], [1.978, 0.026, 20.618], [0.211, 4.508, 25.705], [5.462, 4.475, 27.66], [7.213, 4.508, 25.706], [1.908, 8.387, 24.048], [0.213, 1.985, 25.896], [8.965, 9.719, 27.64], [1.961, 6.916, 27.705], [8.867, 10.327, 16.106], [3.713, 7.23, 25.89], [0.211, 7.23, 25.888], [8.963, 8.345, 26.172], [1.705, 2.305, 20.066], [8.95, 3.302, 24.047], [1.964, 3.099, 26.192], [8.963, 1.659, 27.714], [7.212, 7.229, 25.889], [7.214, 1.984, 25.897], [5.764, 3.606, 18.482], [6.956, 6.395, 22.52], [0.158, 4.672, 23.601], [5.465, 1.659, 27.714], [1.964, 9.721, 27.64], [0.242, 8.511, 22.164], [9.027, 5.974, 23.955], [3.708, 9.755, 25.687], [1.034, 9.61, 15.278], [9.366, 10.33, 13.706], [5.361, 0.702, 15.248], [3.236, 8.119, 14.341], [5.718, 4.238, 15.808], [1.874, 6.069, 17.765], [3.289, 9.481, 19.908], [3.45, 0.313, 14.939], [3.194, 5.216, 11.931], [0.247, 3.973, 18.753], [3.25, 2.691, 12.842], [3.358, 4.298, 18.615], [4.773, 5.966, 17.341], [6.315, 6.443, 14.4], [10.24, 0.644, 18.488], [9.562, 7.841, 18.804], [3.475, 7.942, 18.764], [1.865, 5.7, 23.734], [5.554, 3.857, 23.975], [2.954, 4.161, 16.133], [2.681, 10.403, 18.238], [6.084, 1.99, 14.424], [3.438, 3.26, 22.022], [4.993, 6.319, 20.222], [9.777, 8.017, 16.686], [0.146, 4.473, 16.178], [3.428, 8.381, 21.46], [3.55, 6.133, 19.226], [1.028, 3.93, 12.559], [6.187, 2.825, 21.271], [6.936, 2.748, 19.736], [9.702, 6.054, 18.404], [4.793, 10.218, 20.151], [6.205, 6.409, 16.254], [1.706, 2.34, 17.426], [2.525, 9.581, 13.894], [1.527, 4.396, 17.318], [1.424, 1.157, 18.753], [8.893, 7.098, 20.425], [6.915, 9.963, 23.645], [4.605, 3.696, 17.033], [9.825, 9.11, 15.236], [0.001, 0.973, 22.348], [6.45, 0.188, 16.535], [4.516, 1.964, 16.63], [6.446, 8.044, 16.648], [8.364, 2.448, 17.287], [7.737, 5.643, 16.718]]}, "structure_after_r2SCAN": {"cell_angstrom": [10.5, 10.5, 33.0], "elements": "Si O O O O Si O Si O O O O O O O O Si O O O O Si Si O Si Si Si Si O O O O O O O O O Si O O O Si Si O O O Si O Si Si Si Si O O Si O O O O O O O Si Si O O Si Si O Si O O O O O O O Hf O O O O O O Hf Hf Hf Hf Hf Hf Hf O O Hf Hf Hf Hf Hf Hf Hf Hf Hf Hf O O O O O Hf O O O Hf O O Hf O O O O O O O O O O O O O Hf O O Hf O O O O O Hf O O O O O O O W O O O W O O O O O O O O W O O O O O O O O O O O W O O W O O W O W W W O W W W O O O O O O", "tags": "000001100110010111111111100010001000000110111110011101001001010011111110221112121112121112222121111112212212211121221112221222122211222211122112111111111111111111111111111111111111111111111111", "positions_angstrom": [[9.438, 1.567, 7.422], [3.667, 6.087, 7.581], [10.252, 8.343, 5.801], [7.912, 2.169, 7.575], [0.241, 3.894, 8.703], [0.05, 7.866, 12.485], [4.642, 3.245, 10.863], [0.986, 3.529, 7.33], [6.335, 0.138, 7.336], [6.578, 6.206, 11.797], [5.634, 0.791, 11.555], [3.45, 8.221, 9.104], [4.907, 9.695, 5.444], [1.491, 2.057, 10.819], [9.073, 8.654, 8.301], [8.06, 4.152, 21.537], [1.529, 5.309, 11.948], [5.496, 8.607, 11.475], [1.072, 5.532, 10.423], [3.526, 9.998, 12.426], [1.146, 9.057, 12.691], [6.211, 7.354, 10.762], [8.411, 3.539, 12.001], [0.894, 6.515, 12.775], [10.214, 4.989, 9.742], [6.342, 1.71, 7.691], [2.511, 9.424, 8.514], [1.383, 8.343, 6.005], [9.534, 7.931, 13.769], [2.467, 2.821, 7.452], [5.47, 8.047, 7.385], [5.261, 2.635, 6.875], [7.175, 2.906, 11.205], [9.355, 0.16, 6.641], [1.267, 4.969, 6.655], [10.402, 2.577, 6.566], [9.43, 6.233, 9.041], [3.481, 10.419, 5.856], [10.253, 1.352, 8.816], [1.71, 10.251, 9.633], [5.35, 6.602, 9.616], [2.72, 5.62, 6.335], [4.07, 3.897, 12.218], [9.269, 4.334, 10.882], [5.906, 1.775, 9.212], [5.734, 9.918, 13.809], [1.669, 2.471, 12.395], [7.583, 8.795, 6.056], [6.082, 9.27, 6.521], [5.84, 2.167, 10.739], [5.156, 9.949, 12.284], [9.053, 7.705, 9.612], [2.229, 6.995, 5.571], [10.069, 0.368, 11.215], [9.071, 9.065, 6.712], [2.196, 9.582, 5.286], [0.965, 1.298, 13.274], [1.453, 8.596, 7.611], [3.56, 4.339, 5.668], [7.544, 7.909, 10.097], [3.37, 10.364, 7.496], [9.952, 7.952, 10.97], [4.518, 7.212, 8.394], [3.714, 2.834, 6.355], [9.181, 2.336, 12.717], [7.899, 4.539, 13.193], [9.929, 0.915, 12.75], [6.509, 5.369, 13.15], [5.258, 4.372, 13.162], [0.628, 0.874, 10.087], [7.843, 4.35, 19.082], [3.457, 1.497, 5.425], [-0.143, 9.705, 25.466], [3.361, 1.931, 25.675], [6.837, 8.886, 21.866], [8.324, 1.908, 19.942], [0.24, 8.524, 19.158], [6.86, 0.458, 27.055], [7.9, 0.674, 23.12], [6.856, 9.704, 25.468], [5.297, 0.434, 23.189], [1.92, 6.02, 20.263], [1.46, 3.198, 23.802], [5.108, 6.865, 27.486], [7.017, 4.622, 23.334], [3.359, 0.457, 27.054], [8.696, 4.472, 17.208], [8.541, 7.405, 22.313], [9.516, 4.839, 20.217], [1.608, 8.296, 25.951], [8.609, 3.049, 25.971], [8.606, 4.423, 27.44], [1.609, 1.608, 27.49], [8.729, 2.104, 21.95], [5.108, 8.295, 25.951], [1.52, 7.201, 22.208], [8.157, 0.778, 17.89], [5.042, 7.529, 21.972], [3.286, 4.431, 23.348], [0.217, 9.896, 23.382], [1.639, 1.98, 22.019], [6.857, 5.715, 27.065], [3.358, 5.716, 27.065], [8.543, 8.694, 23.843], [8.607, 6.864, 27.486], [5.107, 9.67, 27.418], [-0.313, 6.016, 21.734], [1.606, 4.423, 27.44], [5.109, 3.047, 25.972], [-0.071, 3.434, 21.636], [5.312, 8.354, 23.788], [6.282, 1.301, 18.726], [-0.142, 5.714, 27.064], [8.066, 9.275, 18.451], [3.356, 4.455, 25.486], [-0.141, 0.458, 27.054], [1.817, 0.488, 23.281], [3.709, 6.256, 22.586], [2.111, 0.233, 20.466], [-0.143, 4.456, 25.484], [5.108, 4.423, 27.439], [6.858, 4.457, 25.485], [1.529, 8.367, 23.812], [-0.142, 1.934, 25.675], [8.611, 9.668, 27.419], [1.607, 6.864, 27.484], [9.21, 10.565, 16.239], [3.358, 7.179, 25.669], [-0.143, 7.178, 25.667], [8.608, 8.294, 25.951], [1.506, 2.458, 19.891], [8.619, 3.21, 23.792], [1.61, 3.047, 25.971], [8.609, 1.607, 27.493], [6.858, 7.178, 25.668], [6.86, 1.933, 25.676], [5.412, 3.742, 18.437], [6.573, 6.297, 22.28], [-0.18, 4.621, 23.397], [5.111, 1.608, 27.493], [1.609, 9.67, 27.419], [-0.134, 8.472, 21.949], [8.657, 5.884, 23.71], [3.353, 9.704, 25.466], [1.049, 9.43, 15.273], [9.248, 10.389, 13.737], [5.391, 0.692, 15.207], [3.256, 7.953, 14.301], [5.606, 4.324, 15.769], [1.592, 5.995, 17.458], [3.182, 9.426, 19.686], [3.49, 0.138, 14.99], [3.142, 5.198, 11.952], [-0.032, 3.937, 18.456], [3.196, 2.686, 12.876], [3.025, 4.255, 18.399], [4.383, 5.967, 17.159], [6.269, 6.45, 14.343], [10.192, 0.7, 18.554], [9.227, 7.893, 18.668], [3.03, 7.899, 18.555], [1.502, 5.683, 23.495], [5.206, 3.823, 23.764], [2.767, 4.088, 15.904], [2.605, 10.406, 18.096], [5.95, 2.01, 14.306], [3.164, 3.224, 21.856], [4.614, 6.304, 19.991], [9.435, 8.012, 16.547], [-0.142, 4.456, 15.911], [3.046, 8.356, 21.238], [3.166, 6.085, 19.012], [0.972, 3.923, 12.584], [5.903, 2.708, 21.113], [6.636, 2.843, 19.566], [9.548, 6.081, 18.321], [4.849, 9.737, 19.875], [5.821, 6.553, 16.148], [1.56, 2.302, 17.228], [2.548, 9.441, 13.93], [1.24, 4.312, 17.046], [1.372, 1.212, 18.663], [8.469, 7.193, 20.215], [6.621, 9.9, 23.438], [4.376, 3.732, 16.874], [9.773, 9.209, 15.231], [-0.264, 0.89, 21.976], [6.652, 0.302, 16.363], [4.495, 1.977, 16.545], [5.695, 8.232, 16.375], [8.156, 2.63, 17.096], [7.344, 6.056, 16.924]]}, "notes_on_the_results": {"note": "This is one small cell. Its step scatters from cell to cell by 0.6 to 1.2 V, depending on the layer, so only the mean of many is a prediction. A state's shares are as the DFT code divides it among the atoms, and another division would give other shares. In 25 of the 108 cells in the mean, cutting 3 bonds or fewer would part the two films. The other 83 have a mean shift of −0.36 ± 0.10 V."}, "run_times": ["melt and quench of 2 cells with the learned potential PET-MAD, 64 runs (192 atoms): 2,823 to 6,207 s each on 4 vCPUs (AMD EPYC, Intel Xeon).", "r²SCAN relaxation, 128 runs (192 atoms): 179 to 1,510 s each on 16 vCPUs (AMD EPYC, Intel Xeon).", "HSE06 single point, 4 runs (192 atoms): 663 to 1,367 s each on 16 vCPUs (AMD EPYC, Intel Xeon)."]}